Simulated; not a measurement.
{"formula": "Hf2InC", "space_group": "P6_3/mmc", "property": "relaxed structure and ground state", "method": {"name": "LDA", "program": "dft", "in_general": "The crystal is relaxed with density functional theory in a plane-wave PAW code, using LDA, the local density approximation, with spin. DFT starts from a learned potential's guess (PET-MAD or PET-OMat) where that lies near the starting structure, and from the starting structure too where the guess goes far. A few collinear magnetic orders are tried wherever a moment survives, and the relaxation keeps the starting symmetry unless such an order lowers it. All this is at 0 K, for perfectly ordered crystals, without zero-point energy, spin–orbit coupling, a Hubbard U or long-range dispersion forces.", "caveats": ["Its PAW files were made for PBE, and in tests two programs' LDA formation energies typically differed by 0.01 eV per atom, and by 0.02 in oxides."]}, "values": {"volume_Å3_per_atom": 16.77, "density_g_per_cm3": 11.98, "formation_energy_eV_per_atom": -0.789, "band_gap_eV": 0.0, "magnetic_order": "none"}, "structure": {"cell": {"a": 3.262, "c": 14.553}, "sites": [["Hf", "4f", "1/3", "2/3", 0.5827], ["In", "2c", "1/3", "2/3", 0.25], ["C", "2a", 0, 0, 0]], "relaxed_in": "LDA", "starting_structure": "a calculated one from the Materials Project", "before_relaxation": {"space_group": "P6_3/mmc", "cell": {"a": 3.31, "c": 14.773}, "sites": [["Hf", "4f", "1/3", "2/3", 0.5823], ["In", "2c", "1/3", "2/3", 0.25], ["C", "2a", 0, 0, 0]]}}, "notes_on_the_results": {"notes": ["Relaxed Hf₂InC: space group P6_3/mmc, 8 atoms in the primitive cell, 16.77 Å³ per atom, 11.98 g/cm³", "Neighbours: Hf has 3 C at 2.24 Å, 9 Hf (3 at 3.06 and 6 at 3.26 Å) and 3 In at 3.08 Å. In has 6 Hf at 3.08 Å and 6 In at 3.26 Å [anticuboctahedron]. C has 6 Hf at 2.24 Å [CHf₆ octahedron, angles 86 to 94°].", "Formation energy: −0.789 eV per atom, from hcp Hf (space group P6_3/mmc), tetragonal In (space group I4/mmm) and graphite (space group P6_3/mmc).", "Magnetism: no moments. No lower state came from starting with parallel spins.", "Band gap (LDA): none, so it is a metal. The density of states at the Fermi level, averaged over about 0.1 eV, is 0.24 per eV per atom."]}, "run_times": {"this_calculation": ["LDA single point, 5 runs (8 atoms): from 8 s (363 k-points, light settings) to 16 s (900 k-points) on 4 vCPUs (Intel Xeon), summing to 58 s.", "LDA relaxation (8 atoms, 432 k-points, 5 steps): 20 s on 4 vCPUs (Intel Xeon).", "LDA single point with band energies (8 atoms, 432 k-points, bands at 150 k-points): 25 s on 4 vCPUs (Intel Xeon).", "Together these used 6.9 vCPU-minutes."]}}